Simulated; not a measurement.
{"formula": "CsAsF6", "space_group": "R-3", "property": "orbital make-up of the electronic states", "method": {"name": "r²SCAN, with Löwdin's projections of the states", "program": "our DFT code", "known_error": "In our tests on 61 crystals, our DFT code and VASP agreed within 0.05 eV on a centre and 1 point on a share nine times in ten, but another choice of orbitals often changes a share by 10 to 60% of itself, and typically moves a centre by 0.1 eV, or by 0.3 for an early metal's d and 0.7 for a metal's p."}, "notes": ["Our DFT code projects the states on free atoms' orbitals, made orthogonal by Löwdin's method, and our own script averages over energy, so counts and shares are approximate.", "A shell's centre is the mean energy of the middle 80% of its filled states, over all its element's atoms, and its marks are the means around their 10% and 90% points. Its count includes its share of the bonds, so a formally empty shell has one too.", "What a shell has below the lowest energy that is counted, as in the 2s bands of N, O and F, is left out, so its count can be short.", "Energies are from the valence-band top, and states are counted down to −12 eV, or −17 for Cs 5p and As 4s. A shell may have gaps between its marks, so its centre is a mean and needn't be a level. Weight in a distant band can pull a mark far out, and the centre too.", "The shares of the highest filled and the lowest empty state are means over any states that are degenerate with them. Those within 0.3 eV can differ, since a flatter band nearby can outweigh that state.", "The rest of the states lies in shells that aren't named, such as most elements' outer s, or in no orbital, as between the atoms. Most metals' empty p shells aren't projected on, so their neighbours' counts and shares take in part of that weight.", "The empty d shell of Cs isn't projected on, so the other atoms' shares take in part of that weight.", "These states are calculated without spin–orbit coupling, which would split Cs 5p.", "The remaining notes are on the crystal's structure and ground state.", "The gap of a halide in r²SCAN is typically 25 to 35% too narrow, by our tests."], "values": {"filled_shells": {"Cs 5p": {"electrons_per_atom": 6.0, "centre_eV": -3.18, "lower_mark_eV": -3.7, "upper_mark_eV": -1.8}, "As 4s": {"electrons_per_atom": 0.6, "centre_eV": -8.16, "lower_mark_eV": -8.2, "upper_mark_eV": -8.1}, "As 4p": {"electrons_per_atom": 0.9, "centre_eV": -4.39, "lower_mark_eV": -4.6, "upper_mark_eV": -3.6}, "F 2p": {"electrons_per_atom": 5.6, "centre_eV": -1.52, "lower_mark_eV": -4.5, "upper_mark_eV": -0.1}}, "shares_within_0.3_eV_of_the_valence_band_top_percent": {"F 2p": 99, "the rest": 1}, "shares_within_0.3_eV_of_the_conduction_band_bottom_percent": {"As 4s": 34, "F 2p": 33, "the rest": 33}, "shares_of_the_highest_filled_state_percent": {"F 2p": 99, "the rest": 1}, "shares_of_the_lowest_empty_state_percent": {"F 2p": 30, "As 4s": 30, "the rest": 39}}, "structure": {"cell": {"a": 7.707, "c": 7.913}, "sites": [["Cs", "3a", 0, 0, 0], ["As", "3b", 0, 0, 0.5], ["F", "18f", 0.0512, 0.204, 0.6279]], "relaxed_in": "r²SCAN", "starting_structure": "a calculated one from the Materials Project"}, "ground_state": {"method": "r²SCAN", "program": "our DFT code", "energy_above_hull_meV_per_atom": 0, "magnetic_order": "none"}, "notes_on_the_results": {"notes": ["The highest energy at which Cs 5p holds most of the states is −2.88 eV, and the next band begins 0.45 eV above that."]}, "run_times": {"this_property": ["Our DFT code, r²SCAN single point with density of states (8 atoms, 5×5×5 k-mesh, 11×11×11 k-mesh for the density of states): 7 s on 16 vCPUs (AMD EPYC)."]}}